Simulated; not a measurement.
{"formula": "Fr2AgGaCl6", "space_group": "Fm-3m", "property": "electric field gradients and quadrupole couplings", "method": {"name": "r²SCAN+rVV10", "program": "dft", "known_error": "In our tests on 74 crystals, 83 quadrupole couplings of various elements lay typically 10% from the measured ones, and within 25% four times in five, though small ones can be far off."}, "notes": ["The gradients are for atoms at rest. Vzz is the tensor's principal value of largest size. A coupling is the size of eQVzz/h, for the isotope's tabulated quadrupole moment Q (Stone, IAEA, INDC(NDS)-0833, 2021).", "The values leave out spin–orbit coupling.", "The remaining notes are on the crystal's structure and ground state.", "Nearly all the compounds of Fr from which the hull is built are copies of like elements' compounds, so a missing competing phase is likelier than usual.", "r²SCAN+rVV10 puts Cu's and Ag's filled d levels too high, so such a compound's gap is typically 1 to 2 eV too narrow, and can close."], "values": {"sites": {"Fr": {"Vzz_1e21_V_per_m2": 0.0}, "Ag": {"Vzz_1e21_V_per_m2": 0.0}, "Ga": {"Vzz_1e21_V_per_m2": 0.0}, "Cl": {"Vzz_1e21_V_per_m2": 16.5, "asymmetry": 0.0, "Vzz_axis": "along ⟨100⟩ (towards a neighbouring Ga)", "isotope": "35Cl", "quadrupole_coupling_size_MHz": 32.6, "highest_NQR_line_MHz": 16.3}}}, "structure": {"cell": {"a": 10.258}, "sites": [["Fr", "8c", 0.25, 0.25, 0.25], ["Ag", "4a", 0, 0, 0], ["Ga", "4b", 0.5, 0.5, 0.5], ["Cl", "24e", 0.2665, 0, 0]], "relaxed_in": "r²SCAN+rVV10", "starting_structure": "a guess, made by putting other elements into another crystal's structure, with its cell estimated from like compounds, by learned potentials and a fit to DFT's volumes"}, "ground_state": {"method": "r²SCAN+rVV10", "program": "dft", "energy_above_hull_meV_per_atom": 18, "magnetic_order": "none"}, "notes_on_the_results": {"notes": ["Among the atoms of Cl, Vzz lies along 3 different directions.", "By Löwdin's projections, Cl's p orbital along the axis of Vzz holds 1.67 electrons, and the two across it 1.94 each on average. These counts move charge from anions to cations, so they compare only between sites with like neighbours, and to about 0.03 electron. In our tests such counts followed large changes of a gradient, but not always those of about 10%."]}, "run_times": {"this_property": ["r²SCAN+rVV10 single point with electric field gradients (10 atoms, 5×5×5 k-mesh): 25 s on 4 vCPUs (Intel Xeon).", "r²SCAN+rVV10 single point (10 atoms, 5×5×5 k-mesh): 28 s on 4 vCPUs (Intel Xeon).", "Together these used 3.5 vCPU-minutes."]}}